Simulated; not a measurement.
{"formula": "RhPd2Pt", "space_group": "P4/mmm", "property": "electric field gradients and quadrupole couplings", "method": {"name": "r²SCAN", "program": "our DFT code", "known_error": "These runs use our DFT code's usual PAW data, as the ground state did."}, "notes": ["The gradients are for atoms at rest. Vzz is the tensor's principal value of largest size. A coupling is the size of eQVzz/h, for the isotope's tabulated quadrupole moment Q (Stone, IAEA, INDC(NDS)-0833, 2021).", "Spin–orbit coupling is left out, which can move the gradients at and beside Pt. In our tests it moved some heavy elements' by next to nothing, and Bi's in Bi₂Se₃ by over half.", "We haven't compared a gradient at Pt with measurement, so the known error doesn't cover it.", "The gradients are those of the magnetic state, whose order, uneven filling of the orbitals or slight distortion can give a site a gradient or an asymmetry that the structure's symmetry forbids. Where it makes a site's atoms differ, the largest is given. An NQR line leaves out the hyperfine field of that order, which would split it.", "The remaining notes are on the crystal's structure and ground state.", "The magnetic orders were compared without spin–orbit coupling, which is strong on Rh, and can change which is lowest.", "r²SCAN can give a metal moments that are too large, or that the real one lacks, and can choose the wrong order."], "caution": "Some of these results are doubtful; see the notes after them.", "structure": {"cell": {"a": 3.876, "c": 3.946}, "sites": [["Rh", "1a", 0, 0, 0], ["Pd", "2e", 0, 0.5, 0.5], ["Pt", "1c", 0.5, 0.5, 0]], "relaxed_in": "r²SCAN", "starting_structure": "a calculated one from the Alexandria database"}, "values": {"sites": {"Rh": {"Vzz_1e21_V_per_m2": -1.06, "asymmetry": 0.0}, "Pd": {"Vzz_1e21_V_per_m2": 0.48, "asymmetry": 0.39, "isotope": "105Pd", "quadrupole_coupling_size_MHz": 7.59, "highest_NQR_line_MHz": 2.21}, "Pt": {"Vzz_1e21_V_per_m2": -2.7, "asymmetry": 0.0, "Vzz_axis": "along c"}}}, "ground_state": {"method": "r²SCAN", "program": "our DFT code", "energy_above_hull_meV_per_atom": 60, "magnetic_order": "ferromagnetic"}, "notes_on_the_results": {"notes": ["At Pt, a coarser mesh of k-points changes the gradient by 12%.", "By Löwdin's projections in our DFT code, Pt's d orbitals hold 8.93 electrons, and dxy + dx²−y² − (dxz + dyz)/2 − dz² is −0.05, with z along the axis of Vzz. These counts move charge from anions to cations, so they compare only between sites with like neighbours, and to about 0.03 electron. A positive imbalance makes Vzz more positive, but uneven p orbitals, which aren't counted, often outweigh it.", "The gradient at Pd and Pt is what is left of large parts that cancel. In our repeats of gradients over 0.3 × 10²¹ V/m² that passed our other checks, our DFT code's and VASP's sizes differed by over a quarter at 3 of 36 sites of Pd.", "At Rh and Pd, a coarser mesh of k-points may change the gradient by up to a quarter, or by 0.04 × 10²¹ V/m² where it is small."]}, "run_times": {"this_property": ["Our DFT code, r²SCAN single point with electric field gradients (4 atoms, 16,758 k-points, spin-polarised): 42 s on 16 vCPUs (Intel Xeon).", "Our DFT code, r²SCAN single point with electric field gradients on a coarser k-mesh as a check (4 atoms, 6,300 k-points, spin-polarised): 67 s on 4 vCPUs (Intel Xeon).", "Our DFT code, r²SCAN single point (4 atoms, 3,456 k-points, spin-polarised): 3.5 min on 4 vCPUs (Intel Xeon).", "Together these used 30 vCPU-minutes."]}}